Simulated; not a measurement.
{"formula": "AgCd2InS4", "space_group": "I-42m", "property": "point defect", "of": {"defect": "Mn on In's site"}, "method": {"name": "HSE06 supercell at one k-point, with the atoms held where r²SCAN+rVV10 left them after a search in PBEsol, and corrected for its size", "program": "VASP 6.6.1, with our DFT code for the band gap and the permittivities, and pydefect 0.10.1 for the correction", "known_error": "Twelve levels of V to Ni in five semiconductors, none an oxide or halide, lay 0.2 eV too near the valence band on average and up to 0.75."}, "notes": ["Charges from +4 to −2 were calculated, in a supercell of 48 atoms whose images lie 10.9 Å apart. There, at one mean-value k-point, away from Γ, VASP relaxed 34 defect structures with PBEsol, and then, with r²SCAN+rVV10, the best at each charge that the defect held. A relaxation stops, often at its first step in the second functional, once it is predicted to gain under 4 meV more in the first or 8 meV in the second, and that gain is counted. One that runs out of steps may have up to 50 meV left. The size correction (after Kumagai and Oba) uses a static permittivity of 9.1 to 9.3 by axis.", "Where Mn has a partly filled d or f shell, its levels are less sure, since its structures and spins are r²SCAN's, and a hybrid too can misplace such a shell.", "Only the nearest neighbours are listed, so longer bonds may be left out.", "The remaining notes are on the crystal's structure and ground state.", "r²SCAN+rVV10 puts Cu's and Ag's filled d levels too high, so such a compound's gap is typically 0.6 to 1.1 eV too narrow, and can close."], "values": {"host_band_gap_eV": 1.76, "stable_charges": [0, -1], "transition_levels": [{"charges": "0/-1", "above_valence_band_eV": 0.44, "below_conduction_band_eV": 1.32}]}, "structure": {"cell": {"a": 5.864, "c": 11.463}, "sites": [["Ag", "2a", 0, 0, 0], ["Cd", "4d", 0, 0.5, 0.25], ["In", "2b", 0, 0, 0.5], ["S", "8i", 0.2444, 0.2444, 0.377]], "relaxed_in": "r²SCAN+rVV10", "starting_structure": "a calculated one from the Alexandria database"}, "ground_state": {"method": "r²SCAN+rVV10", "program": "our DFT code", "energy_above_hull_meV_per_atom": 5, "magnetic_order": "none"}, "notes_on_the_results": {"notes": ["VASP then ran HSE06 on four of the defect's structures and on the perfect cell, with the atoms held. Those are the states that were stable in r²SCAN or might become so, and the hybrid hasn't tested any other charge. The valence-band top is the perfect cell's highest level, moved by r²SCAN's step from its k-point to the true top, and the gap of 1.8 eV is HSE06's by our DFT code.", "As the Fermi level rises through the gap, the defect's charge goes from 0 to −1. (0/−1) lies 0.44 eV above the valence-band top and 1.32 eV below the conduction-band bottom. No positive state was found to be stable in the gap (though the crossing (+1/0) lies only 0.08 eV inside the valence band).", "Counting from the valence-band top, the study from r²SCAN+rVV10's energies, in the same gap, has (+1/0) at 0.34 eV; (0/−1) at 0.83 eV.", "At a charge of 0, with four unpaired electrons and 90% of the atoms' spin on one Mn, it has 4 S at 2.31 to 2.35 Å, where In had 4 S at 2.47 Å. At a charge of −1, with five unpaired electrons and 97% of the atoms' spin on one Mn, it has 4 S at 2.39 Å, where In had 4 S at 2.47 Å."]}, "run_times": {"this_property": ["Our DFT code, r²SCAN single point, 2 runs (8 atoms): 9 s (75 k-points) and 10 s (200 k-points) on 4 vCPUs (AMD EPYC).", "Our DFT code, r²SCAN single point with band energies, 3 runs (8 atoms): from 7 s (75 k-points, bands at 3 k-points) to 15 s (75 k-points, bands at 49 k-points) on 4 vCPUs (AMD EPYC), summing to 32 s.", "Our DFT code, HSE06 single point (8 atoms, 75 k-points): 25 s on 16 vCPUs (AMD EPYC).", "Our DFT code, r²SCAN DFPT Γ-point phonons, permittivity and Born charges with their ground state (8 atoms, 147 k-points, 8×8×8 k-mesh for the density and further k-points of its own for the field's response): 71 s on 16 vCPUs (AMD EPYC).", "pydefect, finite-size charge corrections, 36 runs: 2 to 3 s each on 4 vCPUs, summing to 86 s.", "Its runs, timed or not, include those on the perfect crystal, and the semilocal search for the defect's structures."]}}